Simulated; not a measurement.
{"formula": "ScTiCu4GaAl", "space_group": "P4/mmm", "property": "electric field gradients and quadrupole couplings", "method": {"name": "r²SCAN", "program": "dft", "known_error": "In our tests on 74 crystals, 83 quadrupole couplings of various elements lay typically 10% from the measured ones, and within 25% four times in five, though small ones can be far off."}, "notes": ["The gradients are for atoms at rest. Vzz is the tensor's principal value of largest size. A coupling is the size of eQVzz/h, for the isotope's tabulated quadrupole moment Q (Stone, IAEA, INDC(NDS)-0833, 2021)."], "caution": "Some of these results are doubtful; see the notes after them.", "structure": {"cell": {"a": 4.293, "c": 6.024}, "sites": [["Sc", "1a", 0, 0, 0], ["Ti", "1d", 0.5, 0.5, 0.5], ["Cu", "4i", 0, 0.5, 0.2607], ["Ga", "1b", 0, 0, 0.5], ["Al", "1c", 0.5, 0.5, 0]], "relaxed_in": "r²SCAN", "starting_structure": "a calculated one from the Open Quantum Materials Database"}, "values": {"sites": {"Sc": {"Vzz_1e21_V_per_m2": 0.49, "asymmetry": 0.0, "isotope": "45Sc", "quadrupole_coupling_size_MHz": 2.6, "highest_NQR_line_MHz": 0.557}, "Ti": {"Vzz_1e21_V_per_m2": -1.08, "asymmetry": 0.0, "isotope": "49Ti", "quadrupole_coupling_size_MHz": 6.48, "highest_NQR_line_MHz": 1.39}, "Cu": {"Vzz_1e21_V_per_m2": 0.3, "asymmetry": 0.39, "Vzz_axis": "at right angles to c", "isotope": "63Cu", "quadrupole_coupling_size_MHz": 1.57, "highest_NQR_line_MHz": 0.805}, "Ga": {"Vzz_1e21_V_per_m2": -0.33, "asymmetry": 0.0, "isotope": "69Ga", "quadrupole_coupling_size_MHz": 1.37, "highest_NQR_line_MHz": 0.684}, "Al": {"Vzz_1e21_V_per_m2": -0.12, "asymmetry": 0.0, "isotope": "27Al", "quadrupole_coupling_size_MHz": 0.409, "highest_NQR_line_MHz": 0.123}}}, "ground_state": {"method": "r²SCAN", "program": "dft", "energy_above_hull_meV_per_atom": 11, "magnetic_order": "none"}, "notes_on_the_results": {"notes": ["At Cu, a coarser mesh of k-points changes the gradient by 20%.", "By Löwdin's projections, Cu's d orbitals hold 9.69 electrons, and dxy + dx²−y² − (dxz + dyz)/2 − dz² is −0.01, with z along the axis of Vzz. These counts move charge from anions to cations, so they compare only between sites with like neighbours, and to about 0.03 electron. A positive imbalance makes Vzz more positive, but uneven p orbitals, which aren't counted, often outweigh it.", "At Sc, Ti, Ga and Al, a coarser mesh of k-points may change the gradient by up to a quarter, or by 0.04 × 10²¹ V/m² where it is small."]}, "run_times": {"this_property": ["r²SCAN single point with electric field gradients (8 atoms, 3,528 k-points): 20 s on 16 vCPUs (AMD EPYC).", "r²SCAN single point with electric field gradients (8 atoms, 1,694 k-points): 22 s on 4 vCPUs (AMD EPYC).", "r²SCAN single point (8 atoms, 768 k-points): 23 s on 4 vCPUs (AMD EPYC).", "Together these used 8.3 vCPU-minutes."]}}